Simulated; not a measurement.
{"formula": "BaLa2Cr2O7", "space_group": "I4/mmm", "property": "dielectric response", "method": {"name": "r²SCAN+U (U = 1 eV on Cr) finite displacements for the vibrations and the Born charges, by forces and Berry phases, and HSE06 perturbation theory for the electronic permittivity, at 0 K, in its magnetic order and averaged over that order's domains", "program": "dft", "known_error": "In our tests of this method on magnetic insulators in which HSE06 gave a value, most of them with a U, the electronic permittivity was typically 5% from the measured one (12 crystals, whose mean errors reached 10%), and the static one typically 7% (15, many measured at room temperature, whose mean errors reached 21%)."}, "notes": ["Perturbation theory here doesn't take r²SCAN with spin, so the electronic permittivity is HSE06's, on the same structure.", "The indices and the reflectance, at normal incidence, hold well below the gap and above the vibrations, and the polarisability is by Clausius and Mossotti's relation. A single permittivity is a mean over directions, and the single index and the reflectance follow from the mean electronic permittivity. The principal indices are listed lowest first, and the birefringence is their spread.", "Tensors have x along a and y in the plane of a and b, and a Born tensor is that of the atom at its site's listed position, with a row for each direction of the field. An element's sites are numbered in the structure's order.", "The listed frequencies are harmonic, at Γ and transverse, with each degenerate set given once. Stability away from Γ wasn't calculated.", "The remaining notes are on the crystal's structure and ground state.", "In our tests on oxides, the gap in r²SCAN with a U missed measured ones by 0.5 eV on average, and was about as often too wide as too narrow.", "r²SCAN+U can choose the wrong magnetic order, or give one to a crystal that really has none."], "values": {"static_permittivity": 20.8, "electronic_permittivity": 4.71, "ionic_permittivity": 16.1, "refractive_index": 2.17, "principal_refractive_indices": [2.155, 2.155, 2.201], "birefringence": 0.046, "reflectance_below_the_gap": 0.136, "electronic_polarisability_Å3_per_formula_unit": 20.8, "static_permittivity_tensor": [[22.2, 0, 0], [0, 22.2, 0], [0, 0, 18.0]], "electronic_permittivity_tensor": [[4.65, 0, 0], [0, 4.65, 0], [0, 0, 4.85]], "born_charges_e": [{"site": "Ba", "mean": 2.92, "tensor": [[2.93, 0, 0], [0, 2.93, 0], [0, 0, 2.9]]}, {"site": "La", "mean": 4.11, "tensor": [[3.98, 0, 0], [0, 3.98, 0], [0, 0, 4.37]]}, {"site": "Cr", "mean": 3.56, "tensor": [[3.56, 0, 0], [0, 3.56, 0], [0, 0, 3.55]]}, {"site": "O1", "mean": -2.61, "tensor": [[-1.89, 0, 0], [0, -1.89, 0], [0, 0, -4.06]]}, {"site": "O2", "mean": -2.63, "tensor": [[-2.15, 0, 0], [0, -2.15, 0], [0, 0, -3.59]]}, {"site": "O3", "mean": -2.6, "tensor": [[-3.62, 0, 0], [0, -2.29, 0], [0, 0, -1.88]]}], "infrared_active_frequencies_cm-1": [92, 153, 154, 207, 244, 306, 346, 385, 490, 555, 631], "permittivity_that_each_adds": [0.35, 8.25, 0.76, 0.35, 0.02, 0.05, 3.08, 2.11, 0.18, 0.95, 0.02], "other_optical_frequencies_cm-1": [85, 166, 180, 252, 290, 328, 337, 386, 453, 510, 555], "highest_polar_longitudinal_frequency_cm-1": 693}, "structure": {"cell": {"a": 3.937, "c": 20.3}, "sites": [["Ba", "2a", 0, 0, 0], ["La", "4e", 0, 0, 0.1809], ["Cr", "4e", 0, 0, 0.402], ["O", "2b", 0, 0, 0.5], ["O", "4e", 0, 0, 0.298], ["O", "8g", 0, 0.5, 0.1053]], "relaxed_in": "r²SCAN+U (U = 1 eV on Cr)", "starting_structure": "a guess, made by putting other elements into another crystal's structure, and relaxing or resizing it with learned potentials"}, "ground_state": {"method": "r²SCAN+U", "program": "dft", "energy_above_hull_meV_per_atom": 0, "magnetic_order": "antiferromagnetic"}, "notes_on_the_results": {"notes": ["Of the 16.1 that the ions add to the mean permittivity, 8.25 comes from the vibration at 153 cm⁻¹ (kinetic energy 52% O, 19% Cr, 15% La and 13% Ba), 3.08 from that at 346 cm⁻¹ (66% O and 29% Cr) and 2.11 from that at 385 cm⁻¹ (72% O and 28% Cr). The lowest vibration that adds 0.1 or more is at 92 cm⁻¹ (63% Ba and 36% La), and adds 0.35. The polar vibrations' mean frequency, weighted by what each adds and taken over inverse squares, is 184 cm⁻¹.", "The lowest optical vibration's kinetic energy is 88% La, and the highest one's 94% O.", "The structure's symmetry forbids piezoelectricity.", "For comparison, the crystal was relaxed again and calculated wholly in PBEsol, with a U of 2.8 eV on Cr. Its volume there is 2.1% smaller. Its gap on the k-mesh is then 2.09 eV. That gives a mean electronic permittivity of 5.70 and a static one of 22.3, with the lowest vibration at 83 cm⁻¹. That relaxation, and any run in PBEsol with phonons or Berry phases, count in this record's times, but not in its values."]}, "run_times": {"this_property": ["r²SCAN+U finite-difference Γ-point phonons with their ground state (24 atoms, 48 k-points, spin-polarised): 6.0 min on 16 vCPUs (AMD EPYC).", "r²SCAN+U single point with Berry-phase polarisation, 17 runs (24 atoms, 6×6×6 k-mesh, spin-polarised): 34 s to 1.8 min each on 16 vCPUs (AMD EPYC), summing to 20 min.", "HSE06 single point (24 atoms, 20 k-points, spin-polarised): 50 s on 16 vCPUs (AMD EPYC).", "HSE06 DFPT permittivity and Born charges with their ground state (24 atoms, 20 k-points, further k-points of its own for the field's response, spin-polarised): 4.1 min on 32 vCPUs (AMD EPYC).", "PBEsol+U single point (24 atoms, 36 k-points, spin-polarised): 22 s on 4 vCPUs (AMD EPYC).", "PBEsol+U single point (24 atoms, 189 k-points, spin-polarised): 13 s on 16 vCPUs (AMD EPYC).", "PBEsol+U relaxation (24 atoms, 36 k-points, spin-polarised, 6 steps): 13 s on 16 vCPUs (AMD EPYC).", "PBEsol+U single point with band energies, 2 runs (24 atoms, 189 k-points, spin-polarised): 14 s (bands at 9 k-points) and 20 s (bands at 44 k-points) on 16 vCPUs (AMD EPYC).", "PBEsol+U DFPT Γ-point phonons, permittivity and Born charges with their ground state (24 atoms, 48 k-points, further k-points of its own for the field's response, spin-polarised): 2.0 min on 16 vCPUs (AMD EPYC).", "Together these used 10 vCPU-hours."]}}